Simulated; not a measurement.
{"formula": "Cs3As2Br9", "space_group": "P-3m1", "property": "effective masses", "method": {"name": "r²SCAN+rVV10 without spin–orbit coupling or phonons, as the bare bands' conductivity masses, averaged over each edge's carriers at 300 K", "program": "The DFT code and BoltzTraP2 26.3.1", "known_error": "In our tests against HSE06 with spin–orbit coupling, r²SCAN's mean masses were 8% off for the electrons of 12 semiconductors and 13% off for the holes of nine, which were mostly too light."}, "notes": ["A carrier's mass is the harmonic mean over directions.", "The distance to the next band is the least at one k-point, among the states within 0.1 eV of the edge.", "The remaining notes are on the crystal's structure and ground state.", "The gap of a halide in r²SCAN+rVV10 is typically 25 to 35% too narrow, by our tests."], "structure": {"cell": {"a": 7.634, "c": 9.359}, "sites": [["Cs", "1a", 0, 0, 0], ["Cs", "2d", "1/3", "2/3", 0.3245], ["As", "2d", "1/3", "2/3", 0.8114], ["Br", "3e", 0.5, 0, 0], ["Br", "6i", 0.1735, 0.8265, 0.6674]], "relaxed_in": "r²SCAN+rVV10", "starting_structure": "a calculated one, made by putting other elements into a structure from the Materials Project or the Crystallography Open Database and relaxing it with the learned potential PET-OMat"}, "values": {"electron_mass_mₑ": 0.38, "electron_masses_by_direction_mₑ": {"in the ab plane": 0.36, "along c": 0.44}, "electron_density_of_states_mass_mₑ": 0.42, "effective_density_of_conduction_states_at_300_K_per_cm3": 6.9e+18, "conduction_bottom_at": "Γ", "distance_to_the_next_conduction_band_eV": 0.62, "hole_mass_mₑ": 1.1, "hole_masses_by_direction_mₑ": {"in the ab plane": 2.6, "along c": 0.54}, "hole_density_of_states_mass_mₑ": 2.6, "effective_density_of_valence_states_at_300_K_per_cm3": 1.1e+20, "valence_top_at": "Γ", "distance_to_the_next_valence_band_eV": 0.53}, "ground_state": {"method": "r²SCAN+rVV10", "program": "dft", "energy_above_hull_meV_per_atom": 0, "magnetic_order": "none"}, "run_times": {"this_property": ["r²SCAN+rVV10 single point with band energies, 6 runs (14 atoms, 18 k-points): from 8 s (bands at 24 k-points) to 39 s (bands at 320 k-points) on 16 vCPUs (AMD EPYC), summing to 1.9 min.", "r²SCAN+rVV10 single point with band energies (14 atoms, 18 k-points, bands at 1 k-point): 9 s on 4 vCPUs (AMD EPYC).", "BoltzTraP2, band interpolation and Boltzmann transport (14 atoms, 5 bands, 410 irreducible k-points): 8 s on 4 vCPUs (AMD EPYC).", "Together these used 31 vCPU-minutes."]}}